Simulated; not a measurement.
{"formula": "MoS2", "space_group": "P6_3/mmc", "property": "point defect", "of": {"defect": "P on S's site"}, "method": {"name": "HSE06 supercell at one k-point, with the atoms relaxed from where r²SCAN+rVV10 left them after a search in PBEsol, and corrected for its size, with r²SCAN+rVV10's changes of energy in a larger supercell of 114 atoms", "program": "VASP 6.6.1, with our DFT code for the band gap and the permittivities, and pydefect 0.10.1 for the correction", "known_error": "Only two deep acceptors' levels were checked, which were 0.06 and 0.13 eV deeper than measured; those tests had no larger supercell and no relaxation in the hybrid."}, "notes": ["Charges from +1 to −1 were calculated, in a supercell of 54 atoms whose images lie 9.5 Å apart. There, at one mean-value k-point, away from Γ, VASP relaxed eleven defect structures with PBEsol, and then, with r²SCAN+rVV10, the best at each charge that the defect held. A relaxation stops, often at its first step in the second functional, once it is predicted to gain under 4 meV more in the first or 8 meV in the second, and that gain is counted. One that runs out of steps may have up to 50 meV left. The size correction (after Kumagai and Oba) uses a static permittivity of 5.6 to 14.8 by axis.", "Only the nearest neighbours are listed, so longer bonds may be left out."], "caution": "Some of these results are doubtful; see the notes after them.", "values": {"host_band_gap_eV": 1.35, "stable_charges": [0, -1], "transition_levels": [{"charges": "0/-1", "above_valence_band_eV": null, "below_conduction_band_eV": null}]}, "structure": {"cell": {"a": 3.176, "c": 12.514}, "sites": [["Mo", "2b", 0, 0, 0.25], ["S", "4f", "1/3", "2/3", 0.1258]], "relaxed_in": "r²SCAN+rVV10", "starting_structure": "a calculated one from the Materials Project"}, "ground_state": {"method": "r²SCAN+rVV10", "program": "our DFT code", "energy_above_hull_meV_per_atom": 5, "magnetic_order": "none"}, "notes_on_the_results": {"notes": ["The perfect crystal gains by a distortion that a defect or a carrier set off in another calculation, so it is probably unstable at 0 K, and these numbers are for the undistorted form.", "VASP then relaxed the perfect cell and three of the defect's structures in HSE06, on the same lattice but without dispersion forces. The perfect cell's atoms moved by up to 0.02 Å, which gained 0.19 eV, and the defect's structures were given the same moves beforehand. The valence-band top is the perfect cell's highest level, moved by r²SCAN's step from its k-point to the true top. The gap of 1.35 eV is HSE06's by our DFT code on r²SCAN's structure, less the 0.09 eV by which relaxing narrowed it at the cell's k-point.", "A carrier is widely spread in the hybrid. In so small a cell its exchange with itself and the size correction then make its level too deep, so that isn't settled. In our tests such acceptors came out 0.15 to 0.35 eV deeper than measured.", "With r²SCAN+rVV10, VASP also relaxed the states that are stable or nearly so in a larger supercell, of 114 atoms whose images lie 13.8 Å apart, and corrected them likewise. That changed their energies by +0.06 eV at +1, +0.01 eV at 0 and −0.04 eV at −1. HSE06 wasn't run in that cell, and its energies at those charges are given the same changes.", "As the Fermi level rises through the gap, the defect's charge goes from 0 to −1. (0/−1) isn't settled, and came out 0.19 eV above the valence-band top and 1.15 eV below the conduction-band bottom. No positive state was found to be stable in the gap (though the crossing (+1/0) lies only 0.10 eV inside the valence band).", "Counting from the valence-band top, the study from r²SCAN+rVV10's energies, in HSE06's gap of 1.44 eV on r²SCAN's structure, has (0/−1) shallow, about 0.091 eV from the valence-band top by a hydrogen-like model.", "At a charge of −1, it has 3 Mo at 2.43 Å, where S had 3 Mo at 2.39 Å. At a charge of 0, with one unpaired electron, it has 3 Mo at 2.41 Å, where S had 3 Mo at 2.39 Å.", "The defect's own relaxation in HSE06 gained 0.01 eV at +1, 0.00 eV at 0 and 0.00 eV at −1. At a charge of 0 a carrier has a wide orbital, which in so small a cell gains up to 0.13 eV too much by exchange with itself, so it may be bound that much less.", "The following capture's numbers are only for information, and aren't settled, since its level isn't. At a charge of 0 the defect can capture an electron from the conduction-band bottom, which frees 1.15 eV. The atoms then move, by 1.2 amu^½ Å in mass-weighted distance, and give 0.02 eV to phonons, so the emission peaks at 1.13 eV. They relax too little within the cell for the phonons' energy to be told from noise, but by a classical estimate the band is 0.08 eV wide at half its height at 300 K. As it came, that energy is 43 meV, for a Huang–Rhys factor of 0.5, which is only for information. The two states' parabolas cross 13.6 eV up, which is the classical barrier to capture without light. Any error in HSE06's gap passes into these energies.", "The remaining notes are on the crystal's structure and ground state.", "The crystal lies 5 meV per atom above another structure of this formula, a measured one (COD 1531960) in space group P6_3/mmc too but with its atoms arranged differently.", "At its size, the gap in r²SCAN+rVV10 is typically 20 to 40% too narrow, by our tests, and can be under half the real one."]}, "run_times": {"this_property": ["Our DFT code, r²SCAN single point, 2 runs (6 atoms): 3 s (98 k-points) and 3 s (432 k-points) on 4 vCPUs.", "Our DFT code, r²SCAN single point with band energies, 4 runs (6 atoms): from 3 s (98 k-points, bands at 6 k-points) to 6 s (243 k-points, bands at 4 k-points) on 4 vCPUs, summing to 18 s.", "Our DFT code, HSE06 single point with band energies (6 atoms, 243 k-points, bands at 3 k-points): 27 s on 16 vCPUs (AMD EPYC).", "Our DFT code, r²SCAN DFPT Γ-point phonons, permittivity and Born charges with their ground state (6 atoms, 243 k-points, 243-point k-mesh for the density and further k-points of its own for the field's response): 13 s on 16 vCPUs (AMD EPYC).", "pydefect, finite-size charge corrections, 17 runs: 2 s each on 4 vCPUs, summing to 34 s.", "Its runs, timed or not, include those on the perfect crystal, and the semilocal search for the defect's structures."]}}